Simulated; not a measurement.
{"formula": "BaNbS4", "space_group": "C2/c", "property": "lattice thermal conductivity", "of": {"temperature_K": 300}, "method": {"name": "harmonic phonons by finite displacements in r²SCAN+rVV10", "program": "Our DFT code for the forces and phonopy 4.13 for the interpolation, with our own scripts for the force constants and sums", "known_error": "In our tests of r²SCAN, 11 of 136 crystals with a measured structure had an imaginary mode, and in 7 crystals whose lowest mode was at 20i to 73i cm⁻¹, VASP's lay within 9 cm⁻¹ of it."}, "notes": ["The electrons are smeared by 0.15 eV, which weakens any anomaly that comes from the Fermi surface.", "In a metal an imaginary mode can depend on the functional: in our test on a compound without moments, one of about 70i cm⁻¹ in r²SCAN was a real 75 in PBEsol.", "The k-points can move a metal's low modes far: in our tests a denser mesh raised one by half in one metal, and made a large imaginary one real in another.", "Wavevectors q are in the reciprocal axes of the conventional cell. After ≡ comes the shortest equivalent one."], "caution": "Some of these results are doubtful; see the notes after them.", "values": {"conductivity_W_per_m_K": null}, "structure": {"cell": {"a": 7.408, "b": 13.67, "c": 6.002, "beta": 96.2}, "sites": [["Ba", "4e", 0, 0.1314, 0.25], ["Nb", "4e", 0, 0.5379, 0.25], ["S", "8f", 0.0916, 0.2911, 0.6314], ["S", "8f", 0.2297, 0.4502, 0.0897]], "relaxed_in": "r²SCAN+rVV10", "starting_structure": "a calculated one from the Alexandria database"}, "ground_state": {"method": "r²SCAN+rVV10", "program": "our DFT code", "energy_above_hull_meV_per_atom": 129, "magnetic_order": "none"}, "notes_on_the_results": {"notes": ["No conductivity was calculated, since the Boltzmann equation needs every phonon to be real.", "The imaginary modes weren't calculated again with more k-points, although too few can make one where the bands are steep.", "There are imaginary modes at 3 of the 6 wavevectors that were calculated. The lowest calculated mode is 101i cm⁻¹ at the zone-boundary point q = (1, 0, 0) ≡ (0, 1, 0). It has 82% of its kinetic energy on Nb and 17% on S. Nb moves furthest. So the crystal, as calculated, would distort at 0 K, unless zero-point motion prevents it. Heat can make such a structure stable, which harmonic phonons can't show."]}, "run_times": {"this_property": ["Our DFT code, r²SCAN+rVV10 single point, 85 runs: from 9 s (12 atoms, 256 k-points) to 81 s (24 atoms, 128 k-points) on 16 vCPUs, summing to 62 min.", "phonopy, phonon spectrum and thermal properties from given force constants (12 atoms): 2 s on 4 vCPUs (Intel Xeon).", "phonopy, phonon density of states from given force constants (12 atoms): 2 s on 4 vCPUs (Intel Xeon).", "Together these used 17 vCPU-hours."]}}